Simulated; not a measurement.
{"reaction": "[Bi(H₂O)₈]³⁺ + H₂PO₄⁻ ⇌ [Bi(H₂PO₄)(H₂O)₇]²⁺ + H₂O", "what": "Binding of H₂PO₄⁻, to give Bi(III) with 1 × phosphate, at a net charge of +2", "ligand": {"name": "phosphate", "as_a_neutral_molecule": "H₃PO₄", "SMILES_without_its_movable_protons,_and_with_its_donors_numbered": "[O-:1]P([O-:2])([O-:3])=[O:4]"}, "about": "An equilibrium in water at 25 °C and infinite dilution, of the sort that decides what wet etches, cleans and polishes dissolve and keep in solution. A complex here has one central atom, and is given in its lowest form found, with whatever number of bound waters that has. Ions and ligands are crossed to fill series, so many of these species would really precipitate, polymerise or react further, or form too slowly to be seen, and none of that is considered.", "series": ["Binding of H₂PO₄⁻, to give M(III) with 1 × phosphate, at a net charge of +2", "Binding of L, with a charge of −1, to give Bi(III) with 1 × L, at a net charge of +2", "Binding of H₂PO₄⁻, to give Bi(III) with n × phosphate, at a net charge of +3 − n"], "method": {"solvent": "There are two models of the water, both inside a continuum. The fuller one gives each solute 12 explicit outer waters, beyond any that are bound to its centre. The other has no outer waters. The continuum has no hydrogen bonds, and hydrates small or highly charged ions too weakly, so without outer waters a reaction that neutralises charge is often too favourable by many powers of ten.", "structures": "The learned potential OrbMol-v2, with a cheap continuum and corrections from DFT, searched the number of bound waters, the donors, the protons' places, the shape and the conformation. The lowest forms were then relaxed in B3LYP-D4 by PySCF, in C-PCM water with SMD's radii, with def2-SVP on H to F, def2-TZVP on heavier atoms (less the main groups' f functions), and diffuse functions on N, chalcogens and halogens. They were ranked by their free energy in ωB97M-V, the main method, less 8 kJ/mol for each bound water, which is our estimate of its gain from outer waters. The lowest was given outer waters, as were any close second and any likely form with one or two more bound waters, which may last only among outer ones. The lowest of those was then taken, by that method and the potential's vibrations, or by DFT's own where those were in doubt. It's used in every method. The model with no outer waters uses the form from which that cluster was begun, which needn't be its own lowest. Except under its clusters, a species is described below as it is with no outer waters.", "outer_waters": "The learned potential searched about 250 arrangements of the outer waters on that form, and B3LYP-D4 relaxed the whole of the likeliest cluster in which the solute keeps its protons and ligands. Its vibrations are from one-sided differences of DFT's forces, less the potential's estimate of their anharmonic error. A solute X has the chemical potential of X(H₂O)₁₂, less that of (H₂O)₁₂ at a twelfth of the liquid's concentration. One minimum so stands for the liquid's many arrangements. Bound waters may come off as it relaxes, which leaves more than 12 outer ones, and those further ones are subtracted at water's own chemical potential. The solute's conformation isn't searched again among the waters, so it may keep an inner hydrogen bond that they would really open. A free ligand, or an ion with only water's ligands, usually has the mean of two or three independent searches. Any CCSD(T) value with outer waters is ωB97M-V's, plus what CCSD(T) changes in the reaction without them, in which each proton is for this counted as H₃O⁺ less H₂O. There is none if a species has another form among the waters.", "free_energies": "All methods share the terms for nuclear motion: a rigid rotor with B3LYP-D4's unscaled harmonic vibrations, from differences of its forces, with Grimme's free-rotor entropy for modes under about 100 cm⁻¹. Small imaginary wavenumbers, which waters' nearly free turns often give, count as real. The terms include the spin's multiplicity and the symmetry number, which for a complex and its clusters is that of its donors on the nearest ideal polyhedron, halved if it's chiral and its ligand isn't. A linear complex has the whole molecule's, if that is larger. Other forms, conformers and orbital degeneracy aren't counted. Solutes are at 1 mol/L, and water is the pure liquid.", "energies": "Final energies are single points by PySCF, in the def2-TZVPD basis with density fitting, in SMD's continuum of water at 25 °C, with SMD18's radii for Br and I and at least 2 Å for each metal. Elements past Kr have def2's scalar-relativistic core potentials, and there is no other relativity, no spin–orbit coupling and no counterpoise correction. The second continuum is C-PCM, with 1.2 times the van der Waals radii (1.32 Å for H, and at least 2.4 Å for metals) and no surface tensions. The values in a vacuum are on the same structures. There most ions with two or more negative charges don't bind their last electrons, which only the basis holds in.", "water": "With outer waters, a water molecule's chemical potential is the step from (H₂O)₁₂ to (H₂O)₁₃, by the means of about 16 searches of each. Without them, it's that of one molecule in the continuum, at 55.34 mol/L.", "properties": "Charges, spins and Wiberg's bond orders are of ωB97M-V's orbitals in SMD, in intrinsic atomic orbitals that are built on the free atoms' Hartree–Fock orbitals. The frontier levels are that calculation's too, where the lowest empty one is often a diffuse state, and the dipole is about the centre of mass.", "tests": "Of 464 species that were searched again with twice the starts, 13 came out over 14 kJ/mol lower with outer waters, which is 2.5 powers of ten in a constant, and 13 as much higher. The largest fall was 25 kJ/mol. Of 925 searches of outer waters on ions that had several, 1 ended over 25 kJ/mol above their middle one, or the lower of two. Such a stray is left out, but wouldn't be noticed in a complex with a ligand, which nearly always has only one. In 189 reactions with no outer waters, ωB97M-V/def2-QZVPPD was 2.9 kJ/mol from the main method on average (4.2% of their free energies' mean size). In 189 reactions with no outer waters, ωB97M-V by Psi4 was 0.9 kJ/mol from the main method on average (1.3% of their free energies' mean size).", "runs": "The runs below include those on rival forms, whose warnings needn't apply to the forms that are used."}, "results": [{"model": "with 12 outer waters", "equation": "[Bi(H₂O)₈]³⁺ + H₂PO₄⁻ ⇌ [Bi(H₂PO₄)(H₂O)₇]²⁺ + H₂O", "known_error": "Against 553 binding constants that were measured, or follow from measured constants, ωB97M-V's values with 12 outer waters were 2.5 powers of ten off on average (50% of their mean size), with a mean error of +1.8. The other methods' average misses were: PBE0-D3(BJ) 3.3, r²SCAN-D4 2.9, CCSD(T) 2.5 (on 131). Between like-charged cases that differ only in the ion or the ligand, the 2741 changes were off by 67% of their measured mean size, and 92% of the 1754 of a power of ten or more had the right sign. Within one oxidation state, the 2708 changes were off by 67% of their measured mean size, and 92% of the 1736 of a power of ten or more had the right sign. The check of ωB97M-V, whose marks were 2 powers of ten, 50% and 85%, was missed. For the 270 with a ligand that we class, like this one, as binding by one donor, the mean error was +0.3, with a standard deviation of 1.9. For the 51 with this case's charges, the mean error was +0.3, with a standard deviation of 2.1. For the 3 with this ion, the mean error was +3.4. For the 30 with this ligand, the mean error was −0.5, with a standard deviation of 2.0.", "scatter": "Independent searches of one solute's outer waters scatter by about 6 kJ/mol, which here is a standard deviation of about 1.4 in the value.", "log₁₀ K of binding": {"ωB97M-V": 2.8, "PBE0-D3(BJ)": 2.8, "r²SCAN-D4": 2.1}, "agreement": "The 3 methods agree in sign, and span 0.7, or 25% of ωB97M-V's value. They share the structures and the model of the water, whose errors aren't in that spread."}, {"model": "with no outer waters", "equation": "[Bi(H₂O)₈]³⁺ + H₂PO₄⁻ ⇌ [Bi(H₂PO₄)(H₂O)₇]²⁺ + H₂O", "known_error": "Against 553 binding constants that were measured, or follow from measured constants, ωB97M-V's values with no outer waters were 9.3 powers of ten off on average (185% of their mean size), with a mean error of +9.3. The other methods' average misses were: PBE0-D3(BJ) 10.0, r²SCAN-D4 10.1, LC-ωPBE-D3(BJ) 10.4, CCSD(T) 9.1 (on 188). Between like-charged cases that differ only in the ion or the ligand, the 2741 changes were off by 121% of their measured mean size, and 93% of the 1754 of a power of ten or more had the right sign. Within one oxidation state, the 2708 changes were off by 120% of their measured mean size, and 93% of the 1736 of a power of ten or more had the right sign. The check of ωB97M-V, whose marks were 2 powers of ten, 50% and 85%, was missed. For the 270 with a ligand that we class, like this one, as binding by one donor, the mean error was +6.9, with a standard deviation of 5.1. For the 51 with this case's charges, the mean error was +10.5, with a standard deviation of 5.4. For the 3 with this ion, the mean error was +9.9. For the 30 with this ligand, the mean error was +6.5, with a standard deviation of 3.8.", "log₁₀ K of binding": {"ωB97M-V": 6.9, "PBE0-D3(BJ)": 7.4, "r²SCAN-D4": 7.3, "LC-ωPBE-D3(BJ)": 7.1}, "agreement": "The 4 methods agree in sign, and span 0.5, or 7% of ωB97M-V's value. They share the structures and the model of the water, whose errors aren't in that spread.", "in_another_continuum": {"ωB97M-V in C-PCM": 13.5}}], "free_energy's_parts_kJ_per_mol": {"ωB97M-V energy in a vacuum": -1222.7, "ωB97M-V SMD solvation": 1155.0, "B3LYP-D4 nuclear motion, with spin and symmetry": 28.2, "total with no outer waters": -39.4, "ωB97M-V change to the model with outer waters": 23.5, "total with 12 outer waters": -15.9}, "species": [{"species": "[Bi(H₂O)₈]³⁺", "spin": "singlet", "coordination_number": 8, "shape": "square antiprismatic", "bonds_to_the_centre": [{"donor": "H₂O", "B3LYP-D4_lengths_Å": [2.504, 2.509, 2.511, 2.514, 2.514, 2.516, 2.525, 2.53], "ωB97M-V_bond_orders": [0.24, 0.24, 0.23, 0.23, 0.23, 0.23, 0.23, 0.23]}], "ωB97M-V_charges_e": {"Bi": 1.86, "H₂O, on average": 0.14}, "most_positive_proton": {"on": "O", "ωB97M-V_charge_e": 0.435, "B3LYP-D4_bond_length_Å": 0.972}, "ωB97M-V_levels_eV": {"highest filled": -11.112, "lowest empty": 0.342}, "ωB97M-V_dipole_D": 4.78, "ωB97M-V_SMD_solvation_energy_kJ_per_mol": -1848.2, "B3LYP-D4_zero_point_energy_kJ_per_mol": 506.8, "B3LYP-D4_symmetric_stretch_of_the_bonds_to_the_centre_cm⁻¹": 307, "symmetry_number": 8, "searched": {"relaxations by the learned potential": 264, "constitutions ranked by DFT": 14, "forms that DFT began to relax": 6}, "other_forms": [{"form": "[Bi(H₂O)₉]³⁺", "spin": "singlet", "shape": "tricapped trigonal prismatic", "donors": {"H₂O": 9}, "free_energy_above_it_with_no_outer_waters_kJ_per_mol": {"ωB97M-V": 1.1, "PBE0-D3(BJ)": 6.5, "r²SCAN-D4": 0.2, "LC-ωPBE-D3(BJ)": 7.2}}, {"form": "[Bi(H₂O)₇]³⁺", "spin": "singlet", "shape": "capped trigonal prismatic", "donors": {"H₂O": 7}, "free_energy_above_it_with_no_outer_waters_kJ_per_mol": {"ωB97M-V": 16.7, "PBE0-D3(BJ)": 12.4, "r²SCAN-D4": 18.5, "LC-ωPBE-D3(BJ)": 12.3}}], "forms_compared_with_outer_waters": {"about": "Each is from its own search, and as DFT left it. Their free energies are by ωB97M-V and the learned potential's vibrations, and are unsure by about 10 kJ/mol. ", "forms": [{"form": "[Bi(H₂O)₈]³⁺", "spin": "singlet", "shape": "square antiprismatic", "donors": {"H₂O": 8}, "free_energy_kJ_per_mol": 0}, {"form": "[Bi(H₂O)₈]³⁺", "spin": "singlet", "shape": "dodecahedral", "donors": {"H₂O": 8}, "free_energy_kJ_per_mol": 7}]}, "its_clusters_with_outer_waters": [{"hydrogen_bonds_given_to_the_outer_waters": 15, "hydrogen_bonds_taken_from_them": 6, "ωB97M-V_charge_on_them_e": 0.73, "B3LYP-D4_bonds_to_the_centre_Å": {"H₂O": [2.469, 2.471, 2.498, 2.564, 2.564, 2.583, 2.588, 2.599]}, "ωB97M-V_chemical_potential_less_that_with_no_outer_waters_kJ_per_mol": -25.7}, {"hydrogen_bonds_given_to_the_outer_waters": 16, "hydrogen_bonds_taken_from_them": 6, "ωB97M-V_charge_on_them_e": 0.73, "B3LYP-D4_bonds_to_the_centre_Å": {"H₂O": [2.464, 2.497, 2.508, 2.54, 2.566, 2.571, 2.582, 2.61]}, "ωB97M-V_chemical_potential_less_that_with_no_outer_waters_kJ_per_mol": -30.3}]}, {"species": "H₂PO₄⁻", "spin": "singlet", "the_ligands'_movable_protons_are_on": {"phosphoryl O": 2}, "most_positive_proton": {"on": "O", "ωB97M-V_charge_e": 0.425, "B3LYP-D4_bond_length_Å": 0.972}, "ωB97M-V_most_negative_donor's_charge_e": -1.15, "ωB97M-V_levels_eV": {"highest filled": -10.237, "lowest empty": 0.925}, "ωB97M-V_dipole_D": 7.3, "ωB97M-V_SMD_solvation_energy_kJ_per_mol": -314.3, "B3LYP-D4_zero_point_energy_kJ_per_mol": 95.9, "symmetry_number": 1, "searched": {"relaxations by the learned potential": 176, "constitutions ranked by DFT": 1, "forms that DFT began to relax": 2}, "its_clusters_with_outer_waters": [{"hydrogen_bonds_given_to_the_outer_waters": 2, "hydrogen_bonds_taken_from_them": 7, "ωB97M-V_charge_on_them_e": -0.21, "ωB97M-V_chemical_potential_less_that_with_no_outer_waters_kJ_per_mol": -25.5}, {"hydrogen_bonds_given_to_the_outer_waters": 2, "hydrogen_bonds_taken_from_them": 8, "ωB97M-V_charge_on_them_e": -0.24, "ωB97M-V_chemical_potential_less_that_with_no_outer_waters_kJ_per_mol": -30.9}, {"hydrogen_bonds_given_to_the_outer_waters": 2, "hydrogen_bonds_taken_from_them": 6, "ωB97M-V_charge_on_them_e": -0.21, "ωB97M-V_chemical_potential_less_that_with_no_outer_waters_kJ_per_mol": -27.9}]}, {"species": "[Bi(H₂PO₄)(H₂O)₇]²⁺", "spin": "singlet", "coordination_number": 8, "shape": "square antiprismatic", "bonds_to_the_centre": [{"donor": "phosphoryl O of H₂PO₄", "B3LYP-D4_lengths_Å": [2.355], "ωB97M-V_bond_orders": [0.35]}, {"donor": "H₂O", "B3LYP-D4_lengths_Å": [2.507, 2.521, 2.537, 2.544, 2.55, 2.576, 2.576], "ωB97M-V_bond_orders": [0.24, 0.23, 0.22, 0.23, 0.22, 0.2, 0.2]}], "ωB97M-V_charges_e": {"Bi": 1.83, "H₂PO₄": -0.66, "H₂O, on average": 0.12}, "the_ligands'_movable_protons_are_on": {"phosphoryl O": 2}, "most_positive_proton": {"on": "O", "ωB97M-V_charge_e": 0.441, "B3LYP-D4_bond_length_Å": 0.973}, "ωB97M-V_levels_eV": {"highest filled": -10.695, "lowest empty": 0.435}, "ωB97M-V_dipole_D": 16.58, "ωB97M-V_SMD_solvation_energy_kJ_per_mol": -976.7, "B3LYP-D4_zero_point_energy_kJ_per_mol": 549.5, "symmetry_number": 1, "searched": {"relaxations by the learned potential": 660, "constitutions ranked by DFT": 86, "forms that DFT began to relax": 17}, "other_forms": [{"form": "[Bi(H₂PO₄)(H₂O)₆]²⁺", "spin": "singlet", "shape": "capped trigonal prismatic", "donors": {"phosphoryl O of H₂PO₄": 1, "H₂O": 6}, "the_ligands'_movable_protons_are_on": {"phosphoryl O": 2}, "free_energy_above_it_with_no_outer_waters_kJ_per_mol": {"ωB97M-V": -0.2, "PBE0-D3(BJ)": 0.1, "r²SCAN-D4": 4.3, "LC-ωPBE-D3(BJ)": -3.4}}, {"form": "[Bi(H₂PO₄)(H₂O)₅]²⁺", "spin": "singlet", "shape": "pentagonal pyramidal", "donors": {"phosphoryl O of H₂PO₄": 1, "H₂O": 5}, "the_ligands'_movable_protons_are_on": {"phosphoryl O": 2}, "free_energy_above_it_with_no_outer_waters_kJ_per_mol": {"ωB97M-V": 3.1, "PBE0-D3(BJ)": 3.7, "r²SCAN-D4": 10.9, "LC-ωPBE-D3(BJ)": -3.2}}], "B3LYP-D4_harmonic_wavenumbers_cm⁻¹": "28i 22 44 50 58 72 75 83 86 93 102 103 113 122 127 135 139 152 155 168 187 188 200 206 207 220 222 229 240 286 311 334 369 382 397 401 403 410 424 461 468 485 497 500 508 513 536 600 635 657 756 846 871 928 1003 1020 1049 1159 1553 1566 1567 1571 1572 1578 1605 3446 3483 3736 3736 3741 3743 3744 3747 3749 3793 3796 3817 3819 3823 3824 3827", "B3LYP-D4_atoms_Å": "Bi 0.000 0.000 0.000; O 1.309 -1.909 -0.432; P 2.305 -2.645 0.454; O 3.571 -3.049 -0.429; O 1.746 -4.073 0.869; O 2.673 -1.919 1.710; O -0.509 1.983 1.564; O -0.534 -0.877 -2.302; O 2.340 0.678 0.753; O -2.202 1.127 -0.721; O 0.190 -0.865 2.385; O -1.830 -1.667 0.399; O 0.832 1.876 -1.491; H 0.188 -0.135 3.025; H 2.317 1.414 1.385; H 1.803 1.929 -1.474; H -2.156 -2.044 -0.435; H 0.157 -1.516 -2.549; H -2.056 2.043 -1.009; H -0.650 2.812 1.077; H -1.512 -2.422 0.921; H -0.541 -0.211 -3.009; H 1.439 -4.631 0.134; H 0.217 2.171 2.182; H 3.990 -2.308 -0.902; H 1.092 -1.261 2.434; H 0.595 1.772 -2.427; H -2.593 0.680 -1.490; H 2.673 -0.103 1.254", "forms_compared_with_outer_waters": {"about": "Each is from its own search, and as DFT left it. Their free energies are by ωB97M-V and the learned potential's vibrations, and are unsure by about 10 kJ/mol. ", "forms": [{"form": "[Bi(H₂PO₄)(H₂O)₇]²⁺", "spin": "singlet", "shape": "dodecahedral", "donors": {"phosphoryl O of H₂PO₄": 1, "H₂O": 7}, "the_ligands'_movable_protons_are_on": {"phosphoryl O": 2}, "free_energy_kJ_per_mol": 0}, {"form": "[Bi(H₂PO₄)(H₂O)₆]²⁺", "spin": "singlet", "shape": "pentagonal bipyramidal", "donors": {"phosphoryl O of H₂PO₄": 1, "H₂O": 6}, "the_ligands'_movable_protons_are_on": {"phosphoryl O": 2}, "free_energy_kJ_per_mol": 10}]}, "its_clusters_with_outer_waters": [{"hydrogen_bonds_given_to_the_outer_waters": 14, "hydrogen_bonds_taken_from_them": 7, "ωB97M-V_charge_on_them_e": 0.58, "B3LYP-D4_bonds_to_the_centre_Å": {"phosphoryl O of H₂PO₄": [2.309], "H₂O": [2.433, 2.517, 2.571, 2.603, 2.62, 2.625, 2.64]}, "ωB97M-V_chemical_potential_less_that_with_no_outer_waters_kJ_per_mol": -41.7}], "the_first_cluster's_B3LYP-D4_atoms_Å": "Bi 0.000 0.000 0.000; O 1.282 -1.897 -0.295; P 2.491 -2.553 0.354; O 3.569 -2.876 -0.747; O 2.066 -4.008 0.820; O 3.057 -1.740 1.497; O -1.019 1.748 1.637; O -0.178 -0.857 -2.360; O 2.378 0.805 0.748; O -2.141 0.897 -1.107; O 0.495 -0.912 2.427; O -1.742 -1.621 0.509; O 0.786 2.046 -1.443; H 0.462 -0.174 3.081; H 2.357 1.537 1.416; H 1.753 1.958 -1.581; H -2.192 -1.871 -0.338; H 0.607 -1.411 -2.596; H -2.784 1.174 -0.405; H -0.666 2.611 1.303; H -1.365 -2.440 0.905; H -0.185 -0.115 -3.016; H 1.180 -3.988 1.282; H -0.626 1.640 2.537; H 4.224 -2.101 -0.958; H 1.442 -1.167 2.376; H 0.407 1.970 -2.350; H -2.569 0.142 -1.553; H 2.780 0.010 1.169; O -3.664 1.586 1.048; H -4.090 2.457 1.028; H -2.781 1.736 1.462; O 0.443 1.379 3.903; H 0.230 1.627 4.815; H 1.131 2.008 3.579; O 0.299 3.853 0.547; H -0.034 4.730 0.306; H 0.469 3.368 -0.296; O 5.197 -0.965 -1.222; H 5.512 -0.813 -0.297; H 4.685 -0.156 -1.446; O 3.603 1.376 -1.538; H 3.257 1.191 -0.624; H 4.177 2.153 -1.459; O 5.667 -0.889 1.476; H 4.737 -1.201 1.585; H 5.696 -0.021 1.908; O 0.196 1.274 -3.977; H 1.138 1.015 -4.169; H -0.206 1.558 -4.812; O 2.741 0.381 -4.032; H 2.575 -0.563 -3.817; H 3.066 0.761 -3.188; O -2.695 -1.792 -1.998; H -3.125 -2.480 -2.528; H -1.788 -1.669 -2.362; O 2.073 -2.223 -3.228; H 1.991 -2.943 -3.871; H 2.603 -2.583 -2.491; O 2.101 2.934 2.399; H 2.853 3.507 2.610; H 1.521 3.446 1.785; O -0.329 -3.523 1.974; H -0.110 -2.696 2.457; H -0.740 -4.116 2.623"}], "run_times": ["a search by a learned potential (OrbMol-v2, with a cheap continuum), with single points by B3LYP-D4 in C-PCM water in PySCF, 3 runs (3 to 28 atoms): 18 to 416 s each on 8 vCPUs (AMD EPYC).", "relaxation of the likeliest forms by B3LYP-D4 in C-PCM water, in PySCF, 3 runs (23 to 28 atoms): 314 to 1,792 s each on 8 vCPUs (AMD EPYC).", "a search by a learned potential (OrbMol-v2, with a cheap continuum), with single points and forces by B3LYP-D4 in C-PCM water in PySCF (28 atoms): 463 s on 8 vCPUs (AMD EPYC).", "relaxation of the likeliest forms by B3LYP-D4 in C-PCM water, in PySCF, 2 runs (3 to 7 atoms): 17 to 50 s each on 4 vCPUs (AMD EPYC).", "vibrations by B3LYP-D4 in C-PCM water, in PySCF, 2 runs (3 to 7 atoms): 5 to 67 s each on 4 vCPUs (AMD EPYC).", "def2-TZVPD single points in PySCF, in four functionals in SMD water, and in ωB97M-V also in C-PCM and a vacuum, 9 runs (3 to 28 atoms): 11 to 927 s each on 4 vCPUs (AMD EPYC, Intel Xeon).", "vibrations by B3LYP-D4 in C-PCM water, in PySCF, 6 runs (22 to 29 atoms): 353 to 1,560 s each on 16 vCPUs (AMD EPYC, Intel Xeon).", "a search of outer waters by a learned potential (OrbMol-v2, with a cheap continuum), 9 runs (43 to 65 atoms): 651 to 1,553 s each on 32 vCPUs (AMD EPYC, Intel Xeon).", "relaxation with outer waters by B3LYP-D4 in C-PCM water, in PySCF, 7 runs (43 to 64 atoms): 320 to 1,197 s each on 16 vCPUs (AMD EPYC, Intel Xeon).", "def2-TZVPD single points in PySCF, in three functionals in SMD water, 6 runs (61 to 65 atoms): 803 to 1,361 s each on 32 vCPUs (AMD EPYC, Intel Xeon).", "vibrations with outer waters by B3LYP-D4 in C-PCM water, in PySCF, 13 runs (43 to 65 atoms): 1,238 to 3,952 s each on 32 vCPUs (AMD EPYC, Intel Xeon).", "def2-TZVPD single points in PySCF, in three functionals in SMD water, 3 runs (43 atoms): 411 to 801 s each on 16 vCPUs (AMD EPYC).", "a search by a learned potential (OrbMol-v2, with a cheap continuum), with single points by B3LYP-D4 in C-PCM water in PySCF (29 atoms): 504 s on 16 vCPUs (AMD EPYC).", "a search by a learned potential (OrbMol-v2, with a cheap continuum), with single points and forces by B3LYP-D4 in C-PCM water in PySCF, 2 runs (26 to 29 atoms): 524 to 771 s each on 16 vCPUs (AMD EPYC, Intel Xeon).", "relaxation of the likeliest forms by B3LYP-D4 in C-PCM water, in PySCF (29 atoms): 1,420 s on 16 vCPUs (AMD EPYC).", "def2-TZVPD single points in PySCF, in four functionals in SMD water, and in ωB97M-V also in C-PCM and a vacuum, 6 runs (26 to 29 atoms): 556 to 877 s each on 8 vCPUs (AMD EPYC, Intel Xeon).", "relaxation with outer waters by B3LYP-D4 in C-PCM water, in PySCF, 2 runs (62 to 65 atoms): 884 to 1,297 s each on 32 vCPUs (AMD EPYC)."]}